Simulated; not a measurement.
{"formula": "La2MnScSe6", "space_group": "P2_1/c", "property": "band gap", "method": {"name": "HSE06, without phonons or spin–orbit coupling", "program": "dft", "known_error": "In our tests on 44 magnetic insulators of 3d metals, HSE06 missed the measured gap, mostly an edge of absorption, by 0.7 eV on average, and was usually too wide."}, "notes": ["Whether the gap is direct is judged in the zone of the magnetic cell, which is twice as large as the crystal's primitive cell and folds its bands.", "HSE06 can hold up moments and open a false gap in a compound that is really a metal, as many with one d electron or a mixed valence are.", "The remaining notes are on the crystal's structure and ground state.", "r²SCAN+rVV10 can give a metal moments that are too large, or that the real one lacks, and can choose the wrong order."], "caution": "The crystal's structure or ground state is in some doubt; see the notes after the results.", "values": {"band_gap_eV": 0.17, "gap_type": "direct", "least_direct_gap_eV": 0.17}, "structure": {"cell": {"a": 6.68, "b": 7.591, "c": 11.767, "beta": 124.15}, "sites": [["La", "4e", 0.2037, 0.109, 0.7477], ["Mn", "2a", 0, 0, 0], ["Sc", "2d", 0.5, 0, 0.5], ["Se", "4e", 0.1185, 0.181, 0.4444], ["Se", "4e", 0.2688, 0.6777, 0.4481], ["Se", "4e", 0.3602, 0.0228, 0.2408]], "relaxed_in": "r²SCAN+rVV10", "starting_structure": "a calculated one from the Alexandria database"}, "ground_state": {"method": "r²SCAN+rVV10", "program": "dft", "energy_above_hull_meV_per_atom": 38, "band_gap_eV": 0.0, "magnetic_order": "antiferromagnetic", "kind_of_order_is_decided_in_this_method": false}, "notes_on_the_results": {"notes": ["The remaining notes are on the crystal's structure and ground state.", "The magnetic order is undecided, since the lowest states are too close to rank with confidence.", "The ground state's bands, in r²SCAN+rVV10, touch or overlap only slightly, and that functional can close a real gap."]}, "run_times": {"this_property": ["HSE06 single point with band energies, 4 runs (40 atoms, 4 k-points, spin-polarised): from 1.9 min (bands at 7 k-points) to 2.2 min (bands at 8 k-points) on 32 vCPUs (AMD EPYC), summing to 8.3 min.", "PBEsol+U single point, 2 runs (40 atoms, 3 k-points, spin-polarised): 15 to 20 s each on 4 vCPUs (AMD EPYC).", "PBEsol+U search for the lowest filling of the orbitals (40 atoms, 3 k-points, spin-polarised, light settings): 28 s on 4 vCPUs (AMD EPYC).", "Together these used 4.5 vCPU-hours."]}}